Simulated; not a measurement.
{"formula": "CsK3Mg2Sn2", "space_group": "Pm", "property": "Mössbauer parameters", "of": {"nucleus": "119Sn"}, "method": {"name": "r²SCAN", "program": "dft", "known_error": "In our tests its isomer shifts missed 27 measured ones by 0.12 mm/s on average, and its splittings were typically a quarter off, and too large for tin(II)."}, "notes": ["The parameters are for atoms at rest. Velocities are for the γ ray of 23.87 keV. The splitting has the sign of eQVzz, for the excited level's tabulated quadrupole moment Q of −132 mb (Stone, IAEA, INDC(NDS)-0833, 2021). A site's number counts its element's sites in the structure's order.", "The isomer shift is against CaSnO₃ or SnO₂, from the density at the nucleus by a straight line that is fitted to the measured shifts of 27 sites. How well it ranks similar crystals hasn't been tested.", "Spin–orbit coupling is left out, which can move the gradients at and beside Sn. In our tests it moved some heavy elements' by next to nothing, and Bi's in Bi₂Se₃ by over half."], "caution": "The crystal's structure or ground state is in some doubt; see the notes after the results.", "values": {"sites": {"Sn1": {"isomer_shift_mm_per_s": 2.07, "quadrupole_splitting_mm_per_s": 0.44, "Vzz_1e21_V_per_m2": -4.94, "asymmetry": 0.73, "Vzz_axis": "at 65° to its shortest bond (to Mg)"}, "Sn2": {"isomer_shift_mm_per_s": 2.08, "quadrupole_splitting_mm_per_s": 0.41, "Vzz_1e21_V_per_m2": -4.82, "asymmetry": 0.34, "Vzz_axis": "along b"}}, "mean_isomer_shift_mm_per_s": 2.08}, "structure": {"cell": {"a": 7.044, "b": 6.577, "c": 7.396, "beta": 103.95}, "sites": [["Cs", "1a", 0, 0, 0], ["K", "1a", 0.3484, 0, 0.6696], ["K", "1b", 0.086, 0.5, 0.3888], ["K", "1b", 0.7385, 0.5, 0.7181], ["Mg", "2c", 0.5481, 0.2507, 0.1969], ["Sn", "1a", 0.785, 0, 0.4605], ["Sn", "1b", 0.3062, 0.5, 0.9352]], "relaxed_in": "r²SCAN", "starting_structure": "a calculated one from the Open Quantum Materials Database"}, "ground_state": {"method": "r²SCAN", "program": "dft", "energy_above_hull_meV_per_atom": 12, "magnetic_order": "none"}, "notes_on_the_results": {"notes": ["By Löwdin's projections, Sn1's valence shell holds 1.69 s and 3.95 p electrons, of which the p orbital along the axis of Vzz holds 1.33 electrons, and the two across it 1.31 each on average; Sn2's valence shell holds 1.69 s and 3.92 p electrons, of which the p orbital along the axis of Vzz holds 1.30 electrons, and the two across it 1.31 each on average. These counts move charge from anions to cations, so they compare only between sites with like neighbours, and to about 0.03 electron. In our tests an imbalance of under 0.2 electron followed the gradient poorly. In a few test crystals an s electron was worth about +3.6 mm/s of shift, and a p electron −0.4.", "The remaining notes are on the crystal's structure and ground state.", "In r²SCAN, a gap as narrow as this crystal's is often half the real one, or less."]}, "run_times": {"this_property": ["r²SCAN single point with electric field gradients (8 atoms, 120 k-points): 21 s on 4 vCPUs (Intel Xeon).", "r²SCAN single point (8 atoms, 120 k-points): 25 s on 4 vCPUs (Intel Xeon).", "Together these used 3.1 vCPU-minutes."]}}